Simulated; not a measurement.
{"formula": "Sc4PtGaO", "space_group": "Cmcm", "property": "electric field gradients and quadrupole couplings", "method": {"name": "r²SCAN", "program": "dft", "known_error": "In our tests on 74 crystals, 83 quadrupole couplings of various elements lay typically 10% from the measured ones, and within 25% four times in five, though small ones can be far off."}, "notes": ["The gradients are for atoms at rest. Vzz is the tensor's principal value of largest size. A coupling is the size of eQVzz/h, for the isotope's tabulated quadrupole moment Q (Stone, IAEA, INDC(NDS)-0833, 2021). A site's number counts its element's sites in the structure's order.", "Spin–orbit coupling is left out, which can move the gradients at and beside Pt. In our tests it moved some heavy elements' by next to nothing, and Bi's in Bi₂Se₃ by over half."], "caution": "Some of these results are doubtful; see the notes after them.", "values": {"sites": {"Sc1": {"Vzz_1e21_V_per_m2": -0.98, "asymmetry": 0.37, "isotope": "45Sc", "quadrupole_coupling_size_MHz": 5.19, "highest_NQR_line_MHz": 1.1}, "Sc2": {"Vzz_1e21_V_per_m2": 1.47, "asymmetry": 0.05, "isotope": "45Sc", "quadrupole_coupling_size_MHz": 7.83, "highest_NQR_line_MHz": 1.68}, "Sc3": {"Vzz_1e21_V_per_m2": 2.06, "asymmetry": 0.87, "isotope": "45Sc", "quadrupole_coupling_size_MHz": 10.9, "highest_NQR_line_MHz": 2.15}, "Pt": {"Vzz_1e21_V_per_m2": null}, "Ga": {"Vzz_1e21_V_per_m2": 0.73, "asymmetry": 0.63, "Vzz_axis": "along a", "isotope": "69Ga", "quadrupole_coupling_size_MHz": 3.02, "highest_NQR_line_MHz": 1.61}, "O": {"Vzz_1e21_V_per_m2": 2.51, "asymmetry": 0.07, "isotope": "17O", "quadrupole_coupling_size_MHz": 1.55, "highest_NQR_line_MHz": 0.466}}}, "structure": {"cell": {"a": 6.064, "b": 13.814, "c": 6.047}, "sites": [["Sc", "4c", 0, 0.0666, 0.25], ["Sc", "4c", 0, 0.4208, 0.25], ["Sc", "8d", 0.25, 0.25, 0], ["Pt", "4c", 0, 0.8805, 0.25], ["Ga", "4c", 0, 0.6181, 0.25], ["O", "4c", 0, 0.2537, 0.25]], "relaxed_in": "r²SCAN", "starting_structure": "a calculated one from the Alexandria database"}, "ground_state": {"method": "r²SCAN", "program": "dft", "energy_above_hull_meV_per_atom": 91, "magnetic_order": "none"}, "notes_on_the_results": {"notes": ["In 10²¹ V/m², Vzz comes out as +39.4 (asymmetry 0.16) at Pt. That isn't given as a value, since it's what is left of large parts that cancel, on which our codes have disagreed.", "By Löwdin's projections, Ga's p orbital along the axis of Vzz holds 1.05 electrons, and the two across it 1.04 each on average. These counts move charge from anions to cations, so they compare only between sites with like neighbours, and to about 0.03 electron. In our tests an imbalance of under 0.2 electron followed the gradient poorly.", "At Sc1, Sc2, Sc3 and O, a coarser mesh of k-points may change the gradient by up to a quarter, or by 0.04 × 10²¹ V/m² where it is small.", "Where the asymmetry is near 1, Vzz's sign and axis say little."]}, "run_times": {"this_property": ["r²SCAN single point with electric field gradients, 2 runs (14 atoms): 14 s (420 k-points) and 22 s (864 k-points) on 16 vCPUs (AMD EPYC).", "r²SCAN single point (14 atoms, 420 k-points): 22 s on 16 vCPUs (AMD EPYC).", "Together these used 15 vCPU-minutes."]}}